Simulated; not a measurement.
{"formula": "NiGe3P4", "space_group": "I-42m", "property": "band gap", "method": {"name": "HSE06, without phonons or spin–orbit coupling, but for the values that name the coupling", "program": "dft", "known_error": "In our tests on eight compounds of Cr, Fe, Co or Ni without moments, HSE06's gap was always wider than the measured one, by 0.5 to 2.3 eV, about as much as it lay above plain r²SCAN's."}, "notes": ["The change that spin–orbit coupling makes to the gap is from HSE06 made self-consistent with it.", "Coordinates of k are in the reciprocal axes of the conventional cell."], "caution": "The crystal's structure or ground state is in some doubt; see the notes after the results.", "structure": {"cell": {"a": 5.316, "c": 10.658}, "sites": [["Ni", "2a", 0, 0, 0], ["Ge", "2b", 0, 0, 0.5], ["Ge", "4d", 0, 0.5, 0.25], ["P", "8i", 0.2336, 0.2336, 0.1154]], "relaxed_in": "r²SCAN", "starting_structure": "a calculated one from the Alexandria database"}, "values": {"band_gap_eV": 0.34, "gap_type": "indirect", "valence_top_at": "Γ", "conduction_bottom_at": "zone-boundary point k = (0.5, 0.5, 0)", "least_direct_gap_eV": 0.57, "least_direct_gap_at": "Γ", "band_gap_with_spin_orbit_eV": 0.34, "least_direct_gap_with_spin_orbit_eV": 0.57}, "ground_state": {"method": "r²SCAN", "program": "dft", "energy_above_hull_meV_per_atom": 7, "band_gap_eV": 0.0, "magnetic_order": "none"}, "notes_on_the_results": {"notes": ["The remaining notes are on the crystal's structure and ground state.", "The ground state's bands, in r²SCAN, touch or overlap only slightly, and that functional can close a real gap."]}, "run_times": {"this_property": ["HSE06 single point with band energies, 2 runs (8 atoms, 5×5×5 k-mesh): 34 s (bands at 3 k-points) and 41 s (bands at 4 k-points) on 16 vCPUs (AMD EPYC).", "r²SCAN+SOC single point with band energies (8 atoms, 200 k-points, with a search for the band edges over many further k-points): 16 s on 16 vCPUs (AMD EPYC).", "HSE06+SOC single point with band energies, 2 runs (8 atoms, 5×5×5 k-mesh): 4.6 min (bands at 1 k-point) and 6.0 min (bands at 3 k-points) on 16 vCPUs (AMD EPYC).", "Together these used 3.2 vCPU-hours."]}}